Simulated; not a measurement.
{"formula": "CuCr2(P2O7)2", "space_group": "P2_1/c", "property": "orbital make-up of the electronic states", "method": {"name": "r²SCAN+U (U = 3 eV on Cu and 1 eV on Cr), with Löwdin's projections of the states", "program": "our DFT code", "known_error": "In our tests on eleven compounds of Cr to Ni, VASP's U, which acts on other orbitals than our DFT code's, gave the d states 1 to 9 points more of the valence edge, in one made the lowest empty state another band's, and moved the d states' centre up by up to 0.4 eV and the anion's p down by up to 0.6 in the five where those were compared, while another choice of orbitals often changes a share by 10 to 60% of itself."}, "notes": ["Our DFT code projects the states on free atoms' orbitals, made orthogonal by Löwdin's method, and our own script averages over energy, so counts and shares are approximate.", "A shell's centre is the mean energy of the middle 80% of its filled states, over all its element's atoms, and its marks are the means around their 10% and 90% points. Its count includes its share of the bonds, so a formally empty shell has one too.", "What a shell has below the lowest energy that is counted, as in the 2s bands of N, O and F, is left out, so its count can be short.", "Energies are from the valence-band top, and states are counted down to −12 eV. A shell may have gaps between its marks, so its centre is a mean and needn't be a level. Weight in a distant band can pull a mark far out, and the centre too.", "The U lowers the filled states of the shell that it acts on and raises the empty ones, so these figures depend on its size.", "The shares of the highest filled and the lowest empty state are means over any states that are degenerate with them. Those within 0.3 eV can differ, since a flatter band nearby can outweigh that state.", "The rest of the states lies in shells that aren't named, such as most elements' outer s, or in no orbital, as between the atoms. Most metals' empty p shells aren't projected on, so their neighbours' counts and shares take in part of that weight.", "The remaining notes are on the crystal's structure and ground state.", "In our tests on ten oxides and oxychlorides of divalent Cu, the gap in r²SCAN with a U missed measured ones by 0.4 eV on average, and was from 1.0 too narrow to 0.4 too wide.", "r²SCAN+U can choose the wrong magnetic order, or give one to a crystal that really has none."], "caution": "The crystal's structure or ground state is in some doubt; see the notes after the results.", "structure": {"cell": {"a": 6.565, "b": 5.137, "c": 16.544, "beta": 111.15}, "sites": [["Cu", "2a", 0, 0, 0], ["Cr", "4e", 0.2111, 0.2449, 0.8841], ["P", "4e", 0.1146, 0.2532, 0.6698], ["P", "4e", 0.4564, 0.2232, 0.5965], ["O", "4e", 0.0225, 0.5394, 0.8859], ["O", "4e", 0.0451, 0.5187, 0.6213], ["O", "4e", 0.1229, 0.2223, 0.2603], ["O", "4e", 0.2615, 0.2, 0.0127], ["O", "4e", 0.3592, 0.222, 0.6725], ["O", "4e", 0.3645, 0.5798, 0.3801], ["O", "4e", 0.4757, 0.0531, 0.4108]], "relaxed_in": "r²SCAN+U (U = 3 eV on Cu and 1 eV on Cr)", "starting_structure": "a guess, made by putting other elements into another crystal's structure, and relaxing or resizing it with learned potentials"}, "values": {"filled_shells": {"Cu 3d": {"electrons_per_atom": 9.2, "centre_eV": -3.98, "lower_mark_eV": -6.4, "upper_mark_eV": -2.3}, "Cr 3d": {"electrons_per_atom": 4.0, "centre_eV": -2.27, "lower_mark_eV": -6.2, "upper_mark_eV": -0.2}, "P 3p": {"electrons_per_atom": 1.1, "centre_eV": -6.06, "lower_mark_eV": -9.4, "upper_mark_eV": -2.6}, "O 2p": {"electrons_per_atom": 5.0, "centre_eV": -3.75, "lower_mark_eV": -7.6, "upper_mark_eV": -1.2}}, "shares_within_0.3_eV_of_the_valence_band_top_percent": {"Cr 3d": 48, "O 2p": 47, "P 3p": 1, "the rest": 3}, "shares_within_0.3_eV_of_the_conduction_band_bottom_percent": {"Cu 3d": 67, "O 2p": 25, "Cr 3d": 1, "P 3p": 1, "the rest": 6}, "shares_of_the_highest_filled_state_percent": {"Cr 3d": 48, "O 2p": 48, "P 3p": 1, "the rest": 4}, "shares_of_the_lowest_empty_state_percent": {"Cu 3d": 67, "O 2p": 25, "Cr 3d": 2, "P 3p": 1, "the rest": 6}}, "ground_state": {"method": "r²SCAN+U", "program": "our DFT code", "energy_above_hull_meV_per_atom": 0, "magnetic_order": "antiferromagnetic"}, "notes_on_the_results": {"notes": ["The remaining notes are on the crystal's structure and ground state.", "The electrons with a U may settle in several states, and this is the lowest that a search found in this cell."]}, "run_times": {"this_property": ["Our DFT code, r²SCAN+U single point with density of states (84 atoms, 45 k-points, 220-point k-mesh for the density of states, spin-polarised): 10 min on 16 vCPUs (AMD EPYC)."]}}